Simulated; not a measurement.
{"formula": "Ti2InC", "space_group": "P6_3/mmc", "property": "the optical frequencies, with the atoms that move in each", "method": {"name": "lattice dynamics at Γ, starting from the crystal as relaxed in HSEsol", "program": "our DFT code", "run_in": "HSEsol", "as_run": ["Our DFT code calculated the vibrations at Γ from displacements in HSEsol, for the relaxed crystal. No second code here has checked a metal's vibrations in a hybrid."], "in_general": "The harmonic frequencies at the zone centre of the primitive cell are calculated in the ground state's own method and magnetic order, for a metal or an insulator. They leave out the longitudinal shift, anharmonicity and the rest of the zone, so they can't show that a crystal is stable. Against 15 or more crystals' measurements, r²SCAN's and HSE06's highest frequency was typically 2 or 3% off, more if soft. Our DFT code gives the force constants, or VASP the forces on displaced atoms, from which our own scripts take them. The scripts impose the crystal's symmetry and the acoustic sum rule, and find the modes."}, "caution": "Some of these results are doubtful; see the notes after them.", "values": {"lowest_optical_vibration_at_Γ_in_cm⁻¹": 70, "highest_vibration_at_Γ_without_the_longitudinal_shift_in_cm⁻¹": 671}, "structure": {"cell": {"a": 3.092, "c": 14.002}, "sites": [["Ti", "4f", "1/3", "2/3", 0.5783], ["In", "2c", "1/3", "2/3", 0.25], ["C", "2a", 0, 0, 0]], "relaxed_in": "HSEsol", "starting_structure": "a calculated one from the Materials Project"}, "notes_on_the_results": {"notes": ["Our DFT code calculated the vibrations at Γ from displacements in HSEsol, for the relaxed crystal. No second code here has checked a metal's vibrations in a hybrid.", "Optical vibrations at Γ in cm⁻¹, each with the element that has the largest share of its kinetic energy: 70 (×2, 100% In), 91 (×2, 89% Ti), 104 (×2, 48% In), 133 (98% In), 153 (90% Ti), 204 (48% In), 278 (×2, 100% Ti), 282 (×2, 100% Ti), 392 (100% Ti), 402 (98% Ti), 620 (89% C), 629 (90% C), 669 (×2, 89% C), 671 (×2, 89% C).", "Each element's frequency in cm⁻¹, if one of its atoms moved in every primitive cell, all in step, with the other atoms held, as a root mean square over sites and directions: Ti 284, In 102 and C 620. That leaves out the forces between an atom and its own copies, the nearest 3.1 Å away, so an atom that moved alone could be far faster. The root mean square of all the frequencies at Γ, with the three acoustic ones as zero, is 373 cm⁻¹."]}, "run_times": {"this_calculation": ["Our DFT code, HSEsol finite-difference Γ-point phonons with their ground state (8 atoms, 1,024 k-points): 13 min on 32 vCPUs (AMD EPYC).", "Our DFT code, r²SCAN single point with band energies (8 atoms, 507 k-points, bands at 164 k-points): 13 s on 4 vCPUs (AMD EPYC).", "Together these used 6.9 vCPU-hours."]}}